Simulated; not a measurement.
{"formula": "CsMgPuS3", "space_group": "Cmcm", "property": "effective masses", "method": {"name": "r²SCAN+rVV10 without spin–orbit coupling or phonons, as the bare bands' conductivity masses, averaged over each edge's carriers at 300 K", "program": "The DFT code and BoltzTraP2 26.3.1"}, "notes": ["A carrier's mass is the harmonic mean over directions.", "The distance to the next band is the least at one k-point, among the states within 0.1 eV of the edge.", "The moments are held in their order, which a real crystal may have lost at 300 K. Another order, even of nearly the same energy, can halve or double a heavy mass.", "Values are capped at 50 mₑ. A heavier mass is only rough, and the interpolation's noise can make it far too light.", "In reality an actinide's 5f bands are much changed by spin–orbit coupling and by correlation, which are left out, so the figures for any edge that is made of them are only a rough guide.", "The remaining notes are on the crystal's structure and ground state.", "A partly filled 5f shell has several states in r²SCAN, and a calculation can end in one that is up to 0.1 eV per atom above the lowest, with another gap and another ranking of the magnetic orders.", "r²SCAN puts the filled 5f levels of plutonium too high and the empty ones too low, so the real gap may be much wider than r²SCAN's.", "With spin–orbit coupling a gap in r²SCAN+rVV10 is usually too narrow, so it needn't be nearer the real one than the gap without.", "r²SCAN+rVV10 can choose the wrong magnetic order, or give one to a crystal that really has none."], "caution": "Some of these results are doubtful; see the notes after them.", "structure": {"cell": {"a": 4.206, "b": 15.122, "c": 10.95}, "sites": [["Cs", "4c", 0, 0.2618, 0.25], ["Mg", "4c", 0, 0.5384, 0.25], ["Pu", "4a", 0, 0, 0], ["S", "4c", 0, 0.951, 0.25], ["S", "8f", 0, 0.3841, 0.5583]], "relaxed_in": "r²SCAN+rVV10", "starting_structure": "a calculated one from the Alexandria database"}, "values": {"electron_mass_mₑ": 17, "electron_masses_by_direction_mₑ": {"along c": 6.0, "along a": "over 50", "along b": "over 50"}, "electron_density_of_states_mass_mₑ": 20, "effective_density_of_conduction_states_at_300_K_per_cm3": 2.3e+21, "distance_to_the_next_conduction_band_of_its_spin_eV": 0.0, "hole_mass_mₑ": "over 50", "hole_masses_by_direction_mₑ": {"along a": "over 50", "along c": "over 50", "along b": "over 50"}, "hole_density_of_states_mass_mₑ": 27, "effective_density_of_valence_states_at_300_K_per_cm3": 3.6e+21, "distance_to_the_next_valence_band_of_its_spin_eV": 0.0}, "ground_state": {"method": "r²SCAN+rVV10", "program": "dft", "energy_above_hull_meV_per_atom": 41, "magnetic_order": "antiferromagnetic"}, "notes_on_the_results": {"notes": ["Electrons: 6.00 mₑ along c, 140 along a and over 590 along b, with a harmonic mean of 17.1. Their density-of-states mass, with all bands and valleys, is 20.4 mₑ. Two bands of one spin meet at the edge, to within 5 meV.", "Holes: 56 mₑ along a, 190 along c and 270 along b, with a harmonic mean of 110. Their density-of-states mass, with all bands and valleys, is 27.5 mₑ. At the edge's own wavevector, the next band of its spin lies 0.02 eV lower. Among the states within 0.1 eV of the edge, that vertical distance falls to zero.", "The gap of these bands, 1.08 eV, is well under HSE06's, 3.14, so their edges may be other states than the real ones, or have other shapes.", "The magnetic cell is twice as large as the crystal's primitive cell. That folds the bands, so the next band can be the same one, brought from another wavevector.", "The remaining notes are on the crystal's structure and ground state.", "The ground state's moments on plutonium are the spins alone, without the orbital moments that spin–orbit coupling brings. The real moments on plutonium, and their order, may be quite different, or they may vanish."], "on_the_method": {"known_error": "We have no test on magnets or on bands as narrow as its electrons' and holes', whose masses depend strongly on the functional, and whose real carriers often hop as small polarons."}}, "run_times": {"this_property": ["r²SCAN+rVV10 single point with band energies, 5 runs (24 atoms, 96 k-points, spin-polarised): from 59 s (bands at 1 k-point) to 7.8 min (bands at 320 k-points) on 16 vCPUs (Intel Xeon), summing to 20 min.", "BoltzTraP2, band interpolation and Boltzmann transport (24 atoms, 20 bands, 165 irreducible k-points): 4 s on 4 vCPUs (Intel Xeon).", "Together these used 5.3 vCPU-hours."]}}